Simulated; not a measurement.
{"formula": "LaVON2", "space_group": "P1", "property": "effective masses", "method": {"name": "r²SCAN without spin–orbit coupling or phonons, as the bare bands' conductivity masses, averaged over each edge's carriers at 300 K", "program": "The DFT code and BoltzTraP2 26.3.1", "known_error": "In our tests against HSE06 with spin–orbit coupling, r²SCAN's mean masses were 8% off for the electrons of 12 semiconductors and 13% off for the holes of nine, which were mostly too light."}, "notes": ["A carrier's mass is the harmonic mean over directions.", "The distance to the next band is the least at one k-point, among the states within 0.1 eV of the edge.", "Coordinates of k are in the reciprocal axes of the conventional cell.", "The remaining notes are on the crystal's structure and ground state.", "The gap in r²SCAN is typically 20 to 30% too narrow, by our tests."], "structure": {"cell": {"a": 5.512, "b": 5.473, "c": 9.608, "alpha": 74.09, "beta": 74.76, "gamma": 61.19}, "sites": [["La", "1a", 0, 0, 0], ["La", "1a", 0.2312, 0.2567, 0.2571], ["La", "1a", 0.4592, 0.5146, 0.5199], ["La", "1a", 0.7191, 0.7668, 0.7552], ["V", "1a", 0.0645, 0.1682, 0.6288], ["V", "1a", 0.3819, 0.3614, 0.8989], ["V", "1a", 0.6089, 0.6053, 0.147], ["V", "1a", 0.8407, 0.9005, 0.3903], ["O", "1a", 0.2598, 0.7498, 0.7289], ["O", "1a", 0.3005, 0.2148, 0.7249], ["O", "1a", 0.8347, 0.7189, 0.2123], ["O", "1a", 0.9948, 0.5006, 0.954], ["N", "1a", -0.0156, 0.4924, 0.5011], ["N", "1a", 0.306, 0.7283, 0.2637], ["N", "1a", 0.4571, 0.5292, 0.0028], ["N", "1a", 0.4993, 0.9915, 0.4647], ["N", "1a", 0.4844, 1.0218, 0.0003], ["N", "1a", 0.7856, 0.2355, 0.2286], ["N", "1a", 0.7611, 0.2556, 0.7613], ["N", "1a", 0.9554, 0.0111, 0.5071]], "relaxed_in": "r²SCAN", "starting_structure": "a calculated one from the Open Quantum Materials Database"}, "values": {"electron_mass_mₑ": 1.3, "electron_masses_by_direction_mₑ": {"at 14° from b": 0.59, "at 13° from [1−11]": 1.9, "at 26° from the normal to the bc plane": 31}, "electron_density_of_states_mass_mₑ": 2.8, "effective_density_of_conduction_states_at_300_K_per_cm3": 1.2e+20, "conduction_bottom_at": "Γ", "distance_to_the_next_conduction_band_eV": 0.25, "hole_mass_mₑ": 1.3, "hole_masses_by_direction_mₑ": {"at 22° from the normal to the ac plane": 0.8, "at 26° from [10−1]": 1.2, "at 4° from [111]": 5.7}, "hole_density_of_states_mass_mₑ": 1.9, "effective_density_of_valence_states_at_300_K_per_cm3": 6.4e+19, "valence_top_at": "zone-boundary point k = (0.5, 0.5, 0)", "distance_to_the_next_valence_band_eV": 0.21}, "ground_state": {"method": "r²SCAN", "program": "dft", "energy_above_hull_meV_per_atom": 20, "magnetic_order": "none"}, "run_times": {"this_property": ["r²SCAN single point with band energies, 5 runs (20 atoms, 40 k-points): from 20 s (bands at 132 k-points) to 53 s (bands at 320 k-points) on 16 vCPUs (AMD EPYC), summing to 2.9 min.", "BoltzTraP2, band interpolation and Boltzmann transport (20 atoms, 5 bands, 666 irreducible k-points): 11 s on 4 vCPUs (AMD EPYC).", "Together these used 48 vCPU-minutes."]}}